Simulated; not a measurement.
{"formula": "As2O5", "space_group": "P4_12_12", "property": "electronic permittivity and Born charges", "method": {"name": "HSE06 perturbation theory, with the ions held, on the structure from r²SCAN", "program": "dft", "known_error": "In our tests of HSE06 on 19 crystals without moments, the electronic permittivity was typically 2% from the measured one, and at worst 35% too low."}, "notes": ["Those differ slightly, which adds to the error of any difference between the runs, and can by itself fail a check.", "The indices and the reflectance, at normal incidence, hold well below the gap and above the vibrations, and the polarisability is by Clausius and Mossotti's relation. A single permittivity is a mean over directions, and the single index and the reflectance follow from the mean electronic permittivity. The principal indices are listed lowest first, and the birefringence is their spread.", "Tensors have x along a and y in the plane of a and b, and a Born tensor is that of the atom at its site's listed position, with a row for each direction of the field. An element's sites are numbered in the structure's order.", "The structure's stability wasn't tested in HSE06.", "The remaining notes are on the crystal's structure and ground state.", "A measured crystal that otherwise matches it is reported with a distortion to a lower symmetry, which the calculated one lacks.", "The gap in r²SCAN is typically 20 to 30% too narrow, by our tests."], "caution": "Some of these results are doubtful; see the notes after them.", "structure": {"cell": {"a": 8.609, "c": 4.634}, "sites": [["As", "4a", 0.0978, 0.0978, 0], ["As", "4a", 0.7159, 0.7159, 0], ["O", "4a", 0.4444, 0.4444, 0], ["O", "8b", 0.0244, 0.7552, 0.6742], ["O", "8b", 0.1554, 0.264, 0.7692]], "relaxed_in": "r²SCAN", "starting_structure": "a measured one from the Crystallography Open Database"}, "values": {"electronic_permittivity": 3.22, "refractive_index": 1.79, "principal_refractive_indices": [1.781, 1.781, 1.823], "birefringence": 0.042, "reflectance_below_the_gap": 0.081, "electronic_polarisability_Å3_per_formula_unit": 8.72, "electronic_permittivity_tensor": [[3.17, 0, 0], [0, 3.17, 0], [0, 0, 3.32]], "born_charges_e": [{"site": "As1", "mean": 5.01, "tensor": [[4.75, 0.39, -0.77], [0.39, 4.75, 0.77], [0.41, -0.41, 5.51]]}, {"site": "As2", "mean": 3.96, "tensor": [[3.96, 1.16, -0.21], [1.16, 3.96, 0.21], [-0.06, 0.06, 3.98]]}, {"site": "O1", "mean": -1.81, "tensor": [[-1.58, 0.25, 0.52], [0.25, -1.58, -0.52], [0.55, -0.55, -2.27]]}, {"site": "O2", "mean": -1.76, "tensor": [[-2.56, 0.54, -0.57], [0.46, -1.34, 0.26], [-0.57, 0.2, -1.39]]}, {"site": "O3", "mean": -1.82, "tensor": [[-1.59, -0.69, 0.77], [-0.73, -1.65, 0.73], [0.72, 0.74, -2.22]]}]}, "ground_state": {"method": "r²SCAN", "program": "dft", "energy_above_hull_meV_per_atom": 0, "magnetic_order": "none"}, "notes_on_the_results": {"notes": ["The field's k-mesh was a little too coarse. So HSE06's response is corrected by two thirds of the change that r²SCAN shows from that mesh to a converged one, since HSE06's electronic permittivity changed by about that share in our tests. Uncorrected, the mean electronic permittivity is 3.21."]}, "run_times": {"this_property": ["HSE06 single point (28 atoms, 12 k-points): 25 s on 16 vCPUs (AMD EPYC).", "HSE06 DFPT permittivity and Born charges with their ground state (28 atoms, 12 k-points): 11 min on 16 vCPUs (AMD EPYC).", "r²SCAN DFPT permittivity and Born charges with their ground state (28 atoms, 12 k-points): 54 s on 16 vCPUs (AMD EPYC).", "r²SCAN DFPT permittivity and Born charges with their ground state (28 atoms, 54 k-points, further k-points of its own for the field's response): 47 s on 16 vCPUs (AMD EPYC).", "Together these used 3.4 vCPU-hours."]}}